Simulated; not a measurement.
{"formula": "GaSiSe3", "space_group": "C2/m", "property": "Bader charges", "method": {"name": "r²SCAN+rVV10, with Bader's analysis of the density", "program": "our DFT code", "known_error": "In our tests on over 100 crystals, our DFT code's and VASP's mean charges of an element differed by 0.01 e in the median, and by about 0.3 e at most, in perchlorates, where our DFT code's match a calculation with all the electrons."}, "notes": ["Sites are numbered by element in the order of the structure's list, and are given only where an element's atoms differ by 0.05 e or more.", "A Bader charge is not an oxidation state: in a salt it's usually smaller, and in an alloy it also counts how the atoms share the space.", "Our own script averages the atoms' charges, and gives any maximum of the density on a bond between two like atoms of a non-metal or metalloid to those atoms.", "The remaining notes are on the crystal's structure and ground state.", "The gap in r²SCAN+rVV10 is typically 20 to 30% too narrow, by our tests."], "structure": {"cell": {"a": 14.112, "b": 3.594, "c": 9.752, "beta": 98.57}, "sites": [["Ga", "4i", 0.0775, 0, 0.4628], ["Si", "4i", 0.4118, 0, 0.2057], ["Se", "4i", 0.1332, 0, 0.9375], ["Se", "4i", 0.3232, 0, 0.3848], ["Se", "4i", 0.4253, 0, 0.7286]], "relaxed_in": "r²SCAN+rVV10", "starting_structure": "a calculated one from the Alexandria database"}, "values": {"mean_charges_e": {"Ga": 0.78, "Si": 2.14, "Se": -0.97}, "charges_of_unlike_sites_e": {"Se1": -1.06, "Se2": -0.95, "Se3": -0.91}, "mean_basin_volumes_Å3": {"Ga": 14.8, "Si": 8.8, "Se": 32.9}}, "ground_state": {"method": "r²SCAN+rVV10", "program": "our DFT code", "energy_above_hull_meV_per_atom": 74, "magnetic_order": "none"}, "run_times": {"this_property": ["Our DFT code, r²SCAN+rVV10 single point with Bader charges (10 atoms, 180 k-points): 12 s on 16 vCPUs (AMD EPYC)."]}}